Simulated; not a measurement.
{"formula": "AgCu2TaSe4", "space_group": "P-42m", "property": "surface energy and band edges", "of": {"face": "(1 0 0)", "termination": "half a plane of Cu, with 2 Se at 1.38 Å beneath it as cut"}, "method": {"name": "r²SCAN+rVV10 on a slab, with HSE06 for the band edges that are marked so", "program": "dft", "known_error": "In our tests on ten faces, ionisation energies were on average 0.4 eV off in HSE06 and 0.8 in r²SCAN, and up to 1.1 and 1.7 too low (MgO), and seven faces' affinities 0.3 and 0.4 eV off on average, and up to 0.9 and 1.2; the surface energy is untested."}, "notes": ["The band edges are the crystal's own, and leave out the face's states in the gap.", "The cut leaves half of one plane on each side, and a face that ends in a whole plane can have very different values.", "The cut breaks 5.8 Cu–Se (2.42 Å) bonds per nm², besides 2.9 Cu–Ta (2.83 Å) contacts, for the two new faces together.", "The slab is bare and stoichiometric. A learned potential (PET-OMat) chose its cut and starting positions, from which r²SCAN+rVV10 relaxed it, with its middle held. A reconstruction may have been missed.", "The values leave out spin–orbit coupling.", "The remaining notes are on the crystal's structure and ground state.", "r²SCAN+rVV10 puts Cu's and Ag's filled d levels too high, so such a compound's gap is typically 0.6 to 1.1 eV too narrow, and can close."], "values": {"surface_energy_J_per_m2": 0.55, "ionisation_energy_eV": 4.72, "electron_affinity_eV": 3.04, "ionisation_energy_hse06_eV": 5.07, "electron_affinity_hse06_eV": 2.75, "gap_at_face_eV": 1.51, "empty_surface_states_below_conduction_bottom_eV": 0.17, "tensile_surface_stress_averaged_over_directions_N_per_m": 0.0, "outer_atoms_move_out_from_slab_middle_A": {"Cu": -0.3}}, "structure": {"cell": {"a": 5.651, "c": 6.056}, "sites": [["Ag", "1a", 0, 0, 0], ["Cu", "2f", 0.5, 0, 0.5], ["Ta", "1c", 0, 0, 0.5], ["Se", "4n", 0.2555, 0.2555, 0.2748]], "relaxed_in": "r²SCAN+rVV10", "starting_structure": "a calculated one, made by putting other elements into a structure from the Materials Project or the Crystallography Open Database and relaxing it with the learned potential PET-OMat", "slab": {"atoms": 64, "thickness_A": 22.6, "surface_cell": {"a": 8.28, "b": 8.28, "gamma": 86.0}}}, "ground_state": {"method": "r²SCAN+rVV10", "program": "dft", "energy_above_hull_meV_per_atom": 0, "magnetic_order": "none"}, "run_times": {"this_property": ["The learned potential PET-OMat, first guess at the structure, which DFT may not use (8 atoms): 8 s on 4 vCPUs (AMD EPYC).", "The learned potential PET-OMat, screening and relaxations of candidate slabs, 3 runs (at most 128 atoms): from 45 s (1 face) to 6.0 min (12 faces) on 16 vCPUs, summing to 7.7 min.", "r²SCAN+rVV10 relaxation in a fixed cell, 6 runs (cell with vacuum): from 29 s (48 atoms, 4 k-points, 6 steps) to 1.8 min (48 atoms, 4 k-points, 13 steps) on 16 vCPUs (AMD EPYC), summing to 5.5 min.", "r²SCAN+rVV10 single point, 8 runs (cell with vacuum): from 14 s (48 atoms, 4 k-points) to 71 s (80 atoms, 6 k-points) on 16 vCPUs (AMD EPYC), summing to 4.1 min.", "r²SCAN+rVV10 single point, 4 runs: from 15 s (16 atoms, 36 k-points) to 36 s (48 atoms, 4 k-points, cell with vacuum) on 4 vCPUs (AMD EPYC), summing to 88 s.", "r²SCAN+rVV10 single point with band energies, 3 runs (cell with vacuum): from 62 s (64 atoms, 9 k-points, bands at 10 k-points) to 2.4 min (80 atoms, 6 k-points, bands at 14 k-points) on 16 vCPUs (AMD EPYC), summing to 4.6 min.", "r²SCAN+rVV10 single point with band energies, 2 runs (8 atoms, bands at 1 k-point): 6 s (32 k-points) and 8 s (54 k-points) on 4 vCPUs (AMD EPYC).", "HSE06 single point with band energies (8 atoms, 54 k-points, bands at 8 k-points): 18 s on 16 vCPUs (AMD EPYC).", "HSE06 single point, 3 runs (48 atoms, 4 k-points, cell with vacuum): 1.8 to 3.3 min each on 16 vCPUs (AMD EPYC), summing to 7.1 min.", "Together these used 7.9 vCPU-hours.", "These runs were for 3 cuts of its faces together."]}}